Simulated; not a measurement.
{"formula": "Y4PtS3", "space_group": "Cmmm", "property": "optical response and colour of a metal", "method": {"name": "r²SCAN", "program": "dft", "known_error": "In our tests on 21 metals, its reflectance near 633 nm missed the measured one by 4 percentage points in the median, but by 19 to 28 in copper, TiN and AuAl₂, and in an earlier test by 38 in VN."}, "notes": ["The spectrum is that of independent particles, without local fields or spin–orbit coupling. The free electrons' damping isn't calculated, but taken as 0.1 eV. The transitions between bands are smeared by 0.1 eV, and their lifetimes, which would smooth peaks and dips, are left out.", "A reflectance is a flat surface's at normal incidence, and the colour is that of its mirror reflection in daylight. They and ε are means over polarisations. The film is free-standing and has that mean ε, and the sunlight is AM1.5G. The sphere is far smaller than the wavelength, and a value for a range is a mean over photon energy.", "The lowest plasmon is taken as the first energy at which ε₁ rises through zero with an ε₂ under 2, or under 5 if that zero is sharp. The strongest peak of energy loss can lie far higher. Over 8 eV ε₁ often grazes zero, so the plasmon can be many eV wide, and another zero could have counted. Its energy hasn't been tested against measurement."], "values": {"unscreened_plasma_energy_of_free_electrons_eV": 3.02, "least_unscreened_plasma_energy_over_polarisations_eV": 2.82, "polarisation_of_plasmon_and_onset": "along a", "lowest_plasmon_eV": 13.0, "interband_onset_eV": null, "reflectance_percent": {"450 nm": 27, "550 nm": 32, "633 nm": 32, "650 nm": 33}, "permittivity_at_633_nm": {"ε1": 1.7, "ε2": 6.5}, "interband_ε2": {"0.5 eV": 47, "0.75 eV": 33, "1 eV": 21, "1.25 eV": 13, "1.5 eV": 8.4, "2 eV": 6.8, "3 eV": 4.8, "5 eV": 5.4}, "colour_CIELAB": {"L*": 63, "a*": 2, "b*": 7, "C*": 8}, "sunlight_absorbed_by_an_opaque_piece_percent": 53, "daylight_through_a_10_nm_film_percent": 53, "width_of_hyperbolic_range_eV": 0.0, "absorption_of_a_small_sphere_in_water_um2_per_um3": {"400 to 700 nm": 25, "700 to 1350 nm": 13}, "mean_interband_ε2_from_800_to_2500_nm": 23}, "structure": {"cell": {"a": 8.028, "b": 11.302, "c": 3.912}, "sites": [["Y", "4g", 0.2548, 0, 0], ["Y", "4j", 0, 0.25, 0.5], ["Pt", "2c", 0.5, 0, 0.5], ["S", "2d", 0, 0, 0.5], ["S", "4e", 0.25, 0.25, 0]], "relaxed_in": "r²SCAN", "starting_structure": "a calculated one from the Alexandria database"}, "ground_state": {"method": "r²SCAN", "program": "dft", "energy_above_hull_meV_per_atom": 37, "magnetic_order": "none"}, "notes_on_the_results": {"notes": ["The free electrons' plasma energy is 3.02 eV (3.4 along a, 2.8 along b and 2.8 along c). The plasmon is given for light polarised along a, where the crystal conducts best. That polarisation's ε₁ first rises through zero at 1.86 eV, but with an ε₂ of 5.3 that is too damped to count as a plasmon. The lowest zero that is sharp, or has little loss, is the plasmon at 13.00 eV.", "Up to 8 eV, the mean ε₂ of the transitions between bands has a local peak of 8.5 at 6.2 eV. For light polarised along a, the ε₂ of the transitions between bands is already over 1 at 0.3 eV, the lowest energy that is looked at, so no onset is given. A clear window, in which it stays under 1 just above the plasmon, is looked for only where the plasmon lies under 5 eV.", "At 633 nm, by axis, ε is 1.1 + 5.8i along a, 4.5 + 8.4i along b and −0.48 + 5.4i along c. Depending on the polarisation, it reflects 30% along a, 33% along b and 34% along c, a contrast of 4 points.", "Between 0.5 and 5 eV, a small sphere of it in water absorbs with its most prominent peak at 1.82 eV, where its cross-section for each volume is 27 μm² per μm³ and ε is −3.3 + 5.0i for the polarisation that absorbs most. By 5 eV that cross-section has risen further, to 35. The sphere's plasmon needs ε₁ near −3.5 and a small ε₂.", "From 6.53 eV to 7.62 eV, ε₁ is negative for one polarisation and positive for another, and that is the widest of several such stretches. But to count as hyperbolic it has to be larger in size than ε₂ in both, and no such range is 0.05 eV wide. Within that stretch it comes nearest at 7.28 eV, where ε is 0.29 + 7.0i along a, 0.85 + 7.0i along b and −0.76 + 6.2i along c."]}, "run_times": {"this_property": ["r²SCAN single point with independent-particle optics (8 atoms, 336 k-points, 168-point k-mesh for the optics, 117 bands, k·p interpolation between the k-points): 63 s on 4 vCPUs (AMD EPYC)."]}}